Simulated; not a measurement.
{"formula": "Ba3Sc4O9", "space_group": "R-3", "property": "band gap under pressure", "method": {"name": "r²SCAN, from cells of slightly less and more volume with the shape and atoms relaxed, at 0 K", "program": "dft", "known_error": "In our tests of r²SCAN on nine mostly stiff crystals without moments, the gap's dE/d ln V was on average 1.0 eV from the measured one and its dE/dP 7 meV per GPa, though a soft crystal's error per GPa can be many times that."}, "notes": ["The remaining notes are on the crystal's structure and ground state.", "The gap in r²SCAN is typically 20 to 30% too narrow, by our tests."], "structure": {"cell": {"a": 5.791, "c": 23.806}, "sites": [["Ba", "3a", 0, 0, 0], ["Ba", "6c", 0, 0, 0.4213], ["Sc", "6c", 0, 0, 0.1577], ["Sc", "6c", 0, 0, 0.2821], ["O", "9e", 0.5, 0, 0], ["O", "18f", 0.011, 0.4824, 0.4438]], "relaxed_in": "r²SCAN", "starting_structure": "a guess, made by putting other elements into another crystal's structure, and relaxing or resizing it with learned potentials"}, "values": {"gap_slope_with_pressure_meV_per_GPa": 22.0, "gap_slope_with_log_volume_eV": -2.9, "least_direct_gap_slope_with_log_volume_eV": -2.17, "hydrostatic_bulk_modulus_GPa": 132}, "ground_state": {"method": "r²SCAN", "program": "dft", "energy_above_hull_meV_per_atom": 0, "band_gap_eV": 4.1, "magnetic_order": "none"}, "notes_on_the_results": {"notes": ["With 2% less and more volume (steps of 0.02 in ln V), and the shape and atoms relaxed, the pressure changes by +2.75 and −2.52 GPa, which is a bulk modulus of 132 GPa. Each 1% of volume changes a by 0.34% and c by 0.33%.", "The r²SCAN gap changes by +57 meV when squeezed and by −59 meV when stretched, so dE/d ln V is −2.90 eV and dE/dP is 22.0 meV per GPa.", "The least direct gap changes by +42 meV when squeezed and by −45 meV when stretched, so its dE/d ln V is −2.17 eV and its dE/dP is 16.4 meV per GPa."]}, "run_times": {"this_property": ["r²SCAN relaxation in a fixed cell, 5 runs (16 atoms, 196 k-points): from 8 s (3 steps) to 13 s (4 steps) on 16 vCPUs (AMD EPYC), summing to 49 s.", "r²SCAN single point with band energies, 3 runs (16 atoms, 49 k-points, bands at 36 k-points): 13 to 14 s each on 4 vCPUs (AMD EPYC), summing to 40 s.", "Together these used 16 vCPU-minutes."]}}